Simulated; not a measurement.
{"formula": "BaMgZn2F8", "space_group": "P-1", "property": "Seebeck coefficient against doping and temperature", "of": {"carriers": "electrons"}, "method": {"name": "Boltzmann equation at a constant relaxation time, on HSE06's bands with spin–orbit coupling, as our own script fitted them to its levels and r²SCAN's", "program": "The DFT code and BoltzTraP2 26.3.1", "known_error": "In our only tests with gaps over 1 eV in r²SCAN, on three oxides and TiCoSb, whose gaps reach 2.2 eV, it fell short of all 14 measured coefficients, typically by a third."}, "notes": ["BoltzTraP2 interpolated the bands from 423 k-points that symmetry leaves distinct, and misses further points near the edges by about 1 meV.", "Each mass is that of one parabolic band with as many electrons and the same conductivity or Seebeck coefficient.", "The values without an axis are for grains of all orientations side by side. In so low a symmetry the axes are the conductivity's principal ones, which are found anew at each doping and temperature.", "While one sign of carrier conducts, the coefficient depends on how the relaxation time changes with energy, and not on its length. The second set of values has scattering in proportion to the density of states, which in doped crystals missed measurements by more, nearly always falling short, and sometimes had the wrong sign.", "The highest power factor is sought among the dopings of 10¹⁷ to 10²¹ per cm³ that give the coefficient the carriers' own sign, and leave the Fermi level within 0.5 eV of the gap.", "Doping only moves the Fermi level in the static crystal's bands, which is crude at 10²¹ per cm³. Phonon drag and polarons are left out, and whether the crystal can be so doped or so heated isn't calculated.", "The remaining notes are on the crystal's structure and ground state.", "The gap of a halide in r²SCAN is typically 25 to 35% too narrow, by our tests."], "caution": "Some of these results are doubtful; see the notes after them.", "structure": {"cell": {"a": 4.52, "b": 4.879, "c": 7.727, "alpha": 94.3, "beta": 92.53, "gamma": 93.65}, "sites": [["Ba", "1a", 0, 0, 0], ["Mg", "1b", 0, 0, 0.5], ["Zn", "2i", 0.4742, 0.5419, 0.6881], ["F", "2i", 0.1463, 0.2304, 0.3188], ["F", "2i", 0.1914, 0.2309, 0.7086], ["F", "2i", 0.3257, 0.7304, 0.4844], ["F", "2i", 0.4443, 0.7246, 0.9149]], "relaxed_in": "r²SCAN", "starting_structure": "a calculated one from the Alexandria database"}, "values": {"net_doping_per_cm3": [1e+18, 1e+19, 1e+20, 1e+21], "seebeck_coefficient_microvolt_per_K": {"300 K": [-416, -224, -74, null], "600 K": [-506, -310, -133, null], "900 K": [-559, -362, -176, null]}, "seebeck_coefficient_with_scattering_by_density_of_states_microvolt_per_K": {"300 K": [-368, -181, -50, null], "600 K": [-458, -264, -96, null], "900 K": [-510, -314, -134, null]}, "seebeck_coefficient_by_axis_microvolt_per_K": {"best conducting": {"300 K": [-416, -224, -75, null], "600 K": [-506, -310, -134, null], "900 K": [-560, -363, -177, null]}, "second": {"300 K": [-416, -224, -74, null], "600 K": [-506, -310, -132, null], "900 K": [-559, -362, -176, null]}, "third": {"300 K": [-416, -224, -74, null], "600 K": [-506, -310, -133, null], "900 K": [-559, -362, -176, null]}}, "conductivity_over_relaxation_time_1e18_per_ohm_m_s": {"300 K": [0.051, 0.51, 4.9, null], "600 K": [0.05, 0.5, 4.8, null], "900 K": [0.049, 0.48, 4.8, null]}, "conductivity_over_relaxation_time_by_axis_1e18_per_ohm_m_s": {"best conducting": {"300 K": [0.054, 0.54, 5.2, null], "600 K": [0.053, 0.53, 5.2, null], "900 K": [0.052, 0.52, 5.1, null]}, "second": {"300 K": [0.05, 0.5, 4.9, null], "600 K": [0.049, 0.49, 4.8, null], "900 K": [0.048, 0.48, 4.7, null]}, "third": {"300 K": [0.048, 0.48, 4.6, null], "600 K": [0.047, 0.47, 4.6, null], "900 K": [0.046, 0.46, 4.5, null]}}, "fermi_level_above_the_conduction_band_bottom_eV": {"300 K": [-0.06, 0.01, 0.14, null], "600 K": [-0.17, -0.05, 0.12, null], "900 K": [-0.31, -0.13, 0.09, null]}, "conductivity_mass_in_electron_masses": {"300 K": [0.55, 0.56, 0.57, null], "600 K": [0.57, 0.57, 0.58, null], "900 K": [0.58, 0.58, 0.59, null]}, "seebeck_mass_in_electron_masses": {"300 K": [0.55, 0.55, 0.55, null], "600 K": [0.55, 0.55, 0.56, null], "900 K": [0.56, 0.56, 0.56, null]}, "highest_power_factor_over_relaxation_time_1e10_W_per_m_K2_s": {"300 K": 3.1, "600 K": 8.6, "900 K": 16}, "doping_at_that_power_factor_per_cm3": {"300 K": 4e+19, "600 K": 1e+20, "900 K": 2e+20}, "seebeck_coefficient_at_that_power_factor_microvolt_per_K": {"300 K": -129, "600 K": -136, "900 K": -132}, "gap_of_these_bands_eV": 6.8}, "ground_state": {"method": "r²SCAN", "program": "dft", "energy_above_hull_meV_per_atom": 97, "magnetic_order": "none"}, "notes_on_the_results": {"notes": ["The bands are r²SCAN's, corrected by a fit to HSE06's own levels at 50 k-points. Near the edges the fit misses a point that is left out of it by about 3 meV, on average.", "The bands have a gap of 6.80 eV, against a gap of 5.11 eV in r²SCAN with spin–orbit coupling.", "Within 0.3 eV of their bottom, the conduction bands have minima at Γ (one valley).", "A null Seebeck coefficient at one doping is where the Fermi level would lie over 0.5 eV beyond the gap, which wasn't calculated."]}, "run_times": {"this_property": ["r²SCAN+SOC single point with band energies, 8 runs (12 atoms, 60 k-points): from 6 s (bands at 11 k-points) to 45 s (bands at 102 k-points) on 16 vCPUs, summing to 3.0 min.", "Gaussian-process model of a hybrid's correction to the bands, 3 runs: 2 to 4 s each on 4 vCPUs (Intel Xeon), summing to 10 s.", "HSE06+SOC single point with band energies, 2 runs (12 atoms, 24 k-points, light settings): 68 s (bands at 16 k-points) and 1.9 min (bands at 20 k-points) on 16 vCPUs (Intel Xeon).", "BoltzTraP2, band interpolation and Boltzmann transport (12 atoms, 10 bands, 423 irreducible k-points): 10 s on 4 vCPUs (Intel Xeon).", "BoltzTraP2, band interpolation and search for valleys (12 atoms, 10 bands, 423 irreducible k-points): 5 s on 4 vCPUs (Intel Xeon).", "Together these used 98 vCPU-minutes."]}}